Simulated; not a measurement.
{"formula": "C14H14N4O3", "space_group": "P-1", "property": "refractive index and optical absorption", "method": {"name": "r²SCAN+rVV10 by independent particles, moved to HSE06's gap, without excitons, local fields, phonons or spin–orbit coupling", "program": "dft", "known_error": "In our tests on three crystals of molecules or rare-gas atoms the refractive index was 6 to 9% too high, partly because their relaxed cells are denser than the measured ones."}, "notes": ["Local fields, which are strong in a molecule or a molecular ion, would lower the index most along its bonds, and can halve the birefringence, though they hardly changed a carbonate's.", "The onsets rest on HSE06's gap, which is too narrow in such crystals, and leave out excitons, which lower a real edge and so take back much of that error, or reverse it. In our two tests, that gap lay 0.3 and 0.4 eV above the measured edge of absorption.", "Coordinates of k are in the reciprocal axes of the conventional cell."], "caution": "The crystal's structure or ground state is in some doubt; see the notes after the results.", "values": {"refractive_index_at_long_wavelengths": 1.92, "electronic_permittivity": 3.7, "refractive_index_at_589_nm": 2.12, "refractive_index_at_589_nm_by_polarisation": {"at 27° from b": 1.55, "at 45° from a": 2.09, "at 30° from c": 2.6}, "birefringence_at_long_wavelengths": 0.73, "birefringence_at_589_nm": 1.041, "abbe_number": null, "onset_of_direct_absorption_at_1_per_μm_eV": 2.27, "onset_above_band_gap_eV": 0.07, "onset_of_direct_absorption_at_10_per_μm_eV": 2.9, "direct_absorption_at_589_nm_per_μm": 0, "efficiency_of_an_ideal_solar_cell_0.5_μm_thick_by_direct_absorption_percent": 10.6}, "structure": {"cell": {"a": 6.586, "b": 7.177, "c": 13.981, "alpha": 99.23, "beta": 101.98, "gamma": 91.65}, "sites": [["C", "2i", 0.0307, 0.1504, 0.2374], ["C", "2i", 0.0524, 0.6708, 0.3183], ["C", "2i", 0.0655, 0.6372, 0.2196], ["C", "2i", 0.0665, 0.1725, 0.3417], ["C", "2i", 0.1829, 0.0772, 0.1893], ["C", "2i", 0.2002, 0.8253, 0.915], ["C", "2i", 0.2211, 0.6299, 0.3887], ["C", "2i", 0.2371, 0.5632, 0.1869], ["C", "2i", 0.2542, 0.1251, 0.3957], ["C", "2i", 0.3698, 0.0283, 0.2439], ["C", "2i", 0.3961, 0.5563, 0.3578], ["C", "2i", 0.403, 0.5232, 0.258], ["C", "2i", 0.4089, 0.751, 0.9507], ["C", "2i", 0.4052, 0.0526, 0.3466], ["H", "2i", 0.0841, 0.2708, 0.6602], ["H", "2i", 0.0782, 0.7527, 0.9404], ["H", "2i", 0.1567, 0.0587, 0.1093], ["H", "2i", 0.201, 0.9778, 0.9413], ["H", "2i", 0.2234, 0.7182, 0.6567], ["H", "2i", 0.2381, 0.5383, 0.1086], ["H", "2i", 0.2802, 0.1465, 0.4758], ["H", "2i", 0.4064, 0.5978, 0.9288], ["H", "2i", 0.4523, 0.7825, 0.0316], ["H", "2i", 0.4872, 0.9704, 0.2058], ["H", "2i", 0.4498, 0.9857, 0.6109], ["H", "2i", 0.5296, 0.816, 0.9216], ["H", "2i", 0.4612, 0.5348, 0.7649], ["H", "2i", 0.5242, 0.5225, 0.4136], ["O", "2i", 0.0977, 0.3397, 0.9409], ["O", "2i", 0.1546, 0.7937, 0.8082], ["O", "2i", 0.2587, 0.2477, 0.8233], ["N", "2i", 0.0743, 0.7306, 0.517], ["N", "2i", 0.0906, 0.7542, 0.6137], ["N", "2i", 0.1085, 0.3138, 0.853], ["N", "2i", 0.2311, 0.6561, 0.491]], "relaxed_in": "r²SCAN+rVV10", "starting_structure": "a measured one from the Crystallography Open Database"}, "ground_state": {"method": "r²SCAN+rVV10", "program": "dft", "energy_above_hull_meV_per_atom": 351, "magnetic_order": "none"}, "notes_on_the_results": {"notes": ["Every transition is moved up by 0.75 eV, which makes the least direct gap 2.27 eV, as in HSE06. The band gap in HSE06 is 2.20 eV, and without phonons nothing is absorbed between the two.", "The transition across r²SCAN+rVV10's least direct gap, at the zone-boundary point k = (0, 0, 0.5), is weak: its Kane energy 2|p|²/m is 0.04 eV, as a mean over polarisations. The first transition at that point whose mean Kane energy is 1 eV or more lies 1.02 eV higher.", "Some polarisation reaches 1 per μm at 2.27 eV, and at 2.44 eV all of them do, a spread of 0.17 eV. The first polarisation lies at 30° from c and the last at 22° from b, 57° apart.", "Up to 9 eV, the mean ε₂, smoothed by 0.1 eV, has 7 peaks, of which the lowest in energy and the most prominent are 0.45 at 2.4 eV, 5.0 at 3.4 eV, 3.6 at 4.2 eV and 3.0 at 5.0 eV.", "The mean index rises by 0.1018 from 656 to 486 nm, for an Abbe number of 11.0, which doesn't count, since the crystal absorbs at or near those wavelengths.", "Sunlight (AM1.5G) offers 10.6 mA/cm² above the band gap of 2.20 eV, of which a film 500 nm thick on a mirror, with no reflection at its front, absorbs 6.1 by direct transitions. With only the radiative loss of a perfect absorber with that gap, a film's efficiency would be 10.6%.", "The remaining notes are on the crystal's structure and ground state.", "Its volume ends 8% smaller than in the measured structure from which it began. The calculation leaves out thermal and zero-point expansion.", "In our tests on crystals of molecules, so narrow a gap in r²SCAN+rVV10 was typically 25 to 40% narrower than HSE06's, which may itself be too narrow."]}, "run_times": {"this_property": ["HSE06 single point with band energies (70 atoms, 18 k-points, bands at 6 k-points): 57 s on 32 vCPUs (Intel Xeon).", "r²SCAN+rVV10 single point with independent-particle optics (70 atoms, 32 k-points, 16-point k-mesh for the optics, 268 bands, k·p interpolation between the k-points): 31 s on 16 vCPUs (AMD EPYC).", "r²SCAN+rVV10 single point with independent-particle optics (70 atoms, 32 k-points, 1 k-point for the optics, 89 empty bands): 42 s on 16 vCPUs (Intel Xeon).", "Together these used 50 vCPU-minutes."]}}